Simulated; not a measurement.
{"material": "ZrS₂ on WSeTe", "family": "stacked monolayers of transition-metal dichalcogenides", "design": {"first": "WSeTe", "second": "ZrS2"}, "what": "The band offsets of one monolayer on another. The barrier for an electron is the second sheet's conduction edge less the first's, and for a hole the first's valence edge less the second's. Where a sheet's two faces are of different elements, the one named last faces the other sheet. A polar sheet's free structure may be given either way up. No sheet's stability was tested. Structures are Cartesian, in Å.", "method": "Each free sheet is relaxed in r²SCAN+rVV10 within its structure type, after a rough relaxation in PBEsol. Its band edges against the vacuum are HSE06's, with r²SCAN's shift by spin–orbit coupling. A slightly strained common cell, relaxed in r²SCAN+rVV10, adds the dipole that joining makes. It stands for a twisted or incommensurate stack, on which the spacing and binding depend. The sheets' mixing of states and screening of each other are left out, as are excitons, and an alloy is one ordered cell. All is in VASP, without spin polarisation.", "check_against_measurements": {"summary": "Five measured barriers for electrons, all between dichalcogenides of Mo, W or Pt, were missed by 0.07 eV on average, and the difference between two that share a sheet by 0.13 eV, against 0.29 for predicting no change. Three are differences of excitons' energies that neglect their binding, so are probably too small (Baranowski 2017, Catanzaro 2023, Zhao 2024), one is converted from a valence offset (Li 2021, with Goryca 2019's gaps), and the only one from tunnelling spectra was missed by 0.26 eV (Zhang 2025). No polar sheet, no sheet of Zr, Hf or Pd, and no gap or binding energy was checked.", "properties": {"barrier for electrons": {"bar": "missed, with only five measured junctions and four independent changes, where it asks for six of each (their error in a change was 0.13 eV, against 0.29 for predicting none)", "least_change_taken_as_resolved": "0.3 eV"}}, "failed": {"barrier for holes": "an error in a change of 1.12 eV, against a bar of 0.35 and 1.07 for predicting no change, mostly through three doubtful measurements among nine"}}, "caution": "Some of these results are doubtful; see the notes after them.", "first": {"name": "WSeTe", "formula": "WTeSe", "structure_type": "trigonal prisms, like MoS₂", "edges_against_the_facing_vacuum_eV": {"r2SCAN": {"valence": -4.731, "conduction": -3.255}, "HSE06": {"valence": -4.903, "conduction": -3.104}, "HSE06_with_spin_orbit_shift": {"valence": -4.648, "conduction": -3.154}}, "edges_in_this_cell's_zone": ["K", "K"], "gap_eV": 1.493, "least_direct_gap_eV": 1.493, "vacuum_rise_from_far_to_facing_side_eV": -0.772, "before_relaxing": {"symbols": ["Se", "W", "Te"], "cell": [[3.3667, 0.0, 0.0], [-1.68335, 2.915648, 0.0], [0.0, 0.0, 17.626594]], "positions": [[-0.0, 1.943765, 7.0], [0.0, 0.0, 8.681272], [-0.0, 1.943765, 10.626594]]}, "relaxed": {"symbols": ["Se", "W", "Te"], "cell": [[3.420132, 0.0, 0.0], [-1.710066, 2.961921, 0.0], [0.0, 0.0, 17.471381]], "positions": [[-0.0, 1.974614, 7.0], [-0.0, 0.0, 8.614194], [-0.0, 1.974614, 10.471381]]}}, "second": {"name": "ZrS2", "formula": "ZrS2", "structure_type": "octahedra, like CdI₂", "edges_against_the_facing_vacuum_eV": {"r2SCAN": {"valence": -6.782, "conduction": -5.244}, "HSE06": {"valence": -7.099, "conduction": -5.074}, "HSE06_with_spin_orbit_shift": {"valence": -7.056, "conduction": -5.076}}, "edges_in_this_cell's_zone": ["Γ", "M"], "gap_eV": 1.981, "least_direct_gap_eV": 2.562, "vacuum_rise_from_far_to_facing_side_eV": -0.0, "before_relaxing": {"symbols": ["S", "Zr", "S"], "cell": [[3.6751, 0.0, 0.0], [-1.83755, 3.18273, 0.0], [0.0, 0.0, 16.900193]], "positions": [[-0.0, 2.12182, 7.0], [0.0, 0.0, 8.450097], [1.83755, 1.06091, 9.900193]]}, "relaxed": {"symbols": ["S", "Zr", "S"], "cell": [[3.678316, 0.0, 0.0], [-1.839158, 3.185515, 0.0], [0.0, 0.0, 16.88292]], "positions": [[-0.0, 2.123677, 7.0], [-0.0, 0.0, 8.44146], [1.839158, 1.061838, 9.88292]]}}, "alignment": "type III by the free sheets, with the conduction edge of ZrS₂ 0.43 eV below the valence edge of WSeTe. The dipole would part those edges by 0.18 eV, but it includes electrons that cross between the sheets, which can't open a gap", "barriers_from_first_into_second_eV": {"electron": -1.318, "hole": 1.805}, "stack": {"principal_strains": [[0.0168, 0.0168], [-0.016, -0.016]], "spacing_A": 3.567, "rigid_binding_meV_per_A2": 16.53, "rise_of_second_sheet_by_the_dipole_eV": 0.603, "before_relaxing": {"symbols": ["Se", "W", "Te", "Se", "W", "Te", "Se", "W", "Te", "Se", "W", "Te", "Se", "W", "Te", "Se", "W", "Te", "Se", "W", "Te", "Se", "W", "Te", "Se", "W", "Te", "Se", "W", "Te", "Se", "W", "Te", "Se", "W", "Te", "Se", "W", "Te", "S", "Zr", "S", "S", "Zr", "S", "S", "Zr", "S", "S", "Zr", "S", "S", "Zr", "S", "S", "Zr", "S", "S", "Zr", "S", "S", "Zr", "S", "S", "Zr", "S", "S", "Zr", "S", "S", "Zr", "S", "S", "Zr", "S"], "cell": [[12.538441, 0.0, 0.0], [-6.269221, 10.858609, 0.0], [0.0, 0.0, 23.846301]], "positions": [[-1.928991, 7.795924, 7.0], [-3.857982, 8.352776, 8.614194], [-1.928991, 7.795924, 10.471381], [1.446743, 8.631202, 7.0], [-0.482248, 9.188054, 8.614194], [1.446743, 8.631202, 10.471381], [4.822477, 9.46648, 7.0], [2.893486, 10.023331, 8.614194], [4.822477, 9.46648, 10.471381], [0.482248, 5.290092, 7.0], [-1.446743, 5.846943, 8.614194], [0.482248, 5.290092, 10.471381], [3.857982, 6.125369, 7.0], [1.928991, 6.682221, 8.614194], [3.857982, 6.125369, 10.471381], [7.233716, 6.960647, 7.0], [5.304725, 7.517498, 8.614194], [7.233716, 6.960647, 10.471381], [2.893486, 2.784259, 7.0], [0.964495, 3.34111, 8.614194], [2.893486, 2.784259, 10.471381], [6.269221, 3.619536, 7.0], [4.34023, 4.176388, 8.614194], [6.269221, 3.619536, 10.471381], [9.644955, 4.454814, 7.0], [7.715964, 5.011666, 8.614194], [9.644955, 4.454814, 10.471381], [-4.34023, 10.301757, 7.0], [0.0, 0.0, 8.614194], [-4.34023, 10.301757, 10.471381], [5.304725, 0.278426, 7.0], [3.375734, 0.835278, 8.614194], [5.304725, 0.278426, 10.471381], [8.680459, 1.113703, 7.0], [6.751468, 1.670555, 8.614194], [8.680459, 1.113703, 10.471381], [-0.482248, 1.948981, 7.0], [10.127203, 2.505833, 8.614194], [-0.482248, 1.948981, 10.471381], [8.668961, 0.17, 16.846301], [9.713831, 1.979768, 15.404841], [7.624091, 1.979768, 13.963381], [5.53435, 5.599304, 16.846301], [6.579221, 7.409073, 15.404841], [4.489481, 7.409073, 13.963381], [5.53435, 1.979768, 16.846301], [6.579221, 3.789536, 15.404841], [4.489481, 3.789537, 13.963381], [-0.73487, 9.21884, 16.846301], [6.579221, 0.17, 15.404841], [4.489481, 0.17, 13.963381], [2.39974, 7.409072, 16.846301], [3.44461, 9.218841, 15.404841], [1.35487, 9.218841, 13.963381], [2.39974, 3.789536, 16.846301], [3.44461, 5.599304, 15.404841], [1.35487, 5.599305, 13.963381], [2.39974, 0.17, 16.846301], [3.44461, 1.979768, 15.404841], [1.35487, 1.979768, 13.963381], [-0.73487, 5.599304, 16.846301], [0.31, 7.409073, 15.404841], [-1.77974, 7.409073, 13.963381], [-0.73487, 1.979768, 16.846301], [0.31, 3.789536, 15.404841], [-1.77974, 3.789537, 13.963381], [5.53435, 9.21884, 16.846301], [0.31, 0.17, 15.404841], [10.758701, 0.17, 13.963381], [-3.869481, 7.409072, 16.846301], [-2.82461, 9.218841, 15.404841], [-4.91435, 9.218841, 13.963381], [8.668961, 3.789536, 16.846301], [-2.82461, 5.599304, 15.404841], [7.624091, 5.599305, 13.963381]]}, "relaxed": {"symbols": ["Se", "W", "Te", "Se", "W", "Te", "Se", "W", "Te", "Se", "W", "Te", "Se", "W", "Te", "Se", "W", "Te", "Se", "W", "Te", "Se", "W", "Te", "Se", "W", "Te", "Se", "W", "Te", "Se", "W", "Te", "Se", "W", "Te", "Se", "W", "Te", "S", "Zr", "S", "S", "Zr", "S", "S", "Zr", "S", "S", "Zr", "S", "S", "Zr", "S", "S", "Zr", "S", "S", "Zr", "S", "S", "Zr", "S", "S", "Zr", "S", "S", "Zr", "S", "S", "Zr", "S", "S", "Zr", "S"], "cell": [[12.538441, 0.0, 0.0], [-6.269221, 10.858609, 0.0], [0.0, 0.0, 23.937421]], "positions": [[-1.929615, 7.795653, 7.0], [-3.859972, 8.354114, 8.591205], [-1.930487, 7.799131, 10.419614], [1.446865, 8.631354, 7.000271], [-0.481923, 9.188962, 8.588392], [1.447025, 8.626407, 10.421409], [4.822457, 9.466405, 7.001768], [2.894376, 10.022861, 8.592663], [4.823566, 9.46381, 10.431311], [0.48227, 5.289687, 7.000946], [-1.44869, 5.84611, 8.590182], [0.477439, 5.289145, 10.425425], [3.858133, 6.125109, 7.001391], [1.929526, 6.680033, 8.590344], [3.856417, 6.121404, 10.430686], [7.233432, 6.961492, 7.001814], [5.303377, 7.516457, 8.593601], [7.232001, 6.963484, 10.430701], [2.892573, 2.78447, 7.002289], [0.964508, 3.340427, 8.593923], [2.894893, 2.785057, 10.432035], [6.269199, 3.619771, 7.001942], [4.340407, 4.175362, 8.593025], [6.270404, 3.62034, 10.432233], [9.644289, 4.454532, 7.001533], [7.714147, 5.013335, 8.592749], [9.640129, 4.457676, 10.429569], [-4.340195, 10.302446, 7.001331], [-0.000188, 0.000432, 8.593522], [-4.337629, 10.305938, 10.42856], [5.304967, 0.279203, 7.000542], [3.377469, 0.836522, 8.592672], [5.310586, 0.279671, 10.424149], [8.681362, 1.113307, 7.002117], [6.75408, 1.671937, 8.592059], [8.68237, 1.11145, 10.430539], [-0.482554, 1.949411, 7.002267], [10.126822, 2.506867, 8.594582], [-0.483614, 1.949273, 10.432867], [8.669082, 0.172347, 16.935466], [9.714021, 1.979282, 15.46975], [7.621508, 1.9819, 13.993836], [5.534031, 5.599832, 16.934925], [6.578793, 7.409212, 15.470889], [4.490916, 7.413063, 13.993537], [5.533514, 1.980568, 16.93669], [6.579407, 3.78914, 15.470543], [4.488337, 3.788935, 13.990746], [-0.73518, 9.21906, 16.937421], [6.580717, 0.170681, 15.470996], [4.484873, 0.168259, 13.999747], [2.400614, 7.409537, 16.936865], [3.445186, 9.218214, 15.47015], [1.353804, 9.221901, 14.003123], [2.400633, 3.788717, 16.937046], [3.445431, 5.598948, 15.470124], [1.3605, 5.601086, 13.998564], [2.397819, 0.170492, 16.935235], [3.444233, 1.979571, 15.470848], [1.354172, 1.979676, 13.991661], [-0.734057, 5.598504, 16.935461], [0.309721, 7.408212, 15.47275], [-1.778335, 7.407118, 14.005161], [-0.734747, 1.979418, 16.936863], [0.309571, 3.788302, 15.469621], [-1.775894, 3.785902, 13.993831], [5.534011, 9.21903, 16.937109], [0.310596, 0.170389, 15.468029], [10.759212, 0.171904, 13.991049], [-3.870818, 7.408104, 16.936931], [-2.824941, 9.219012, 15.471392], [-4.916172, 9.213632, 13.994535], [8.669393, 3.789073, 16.936942], [-2.824265, 5.599423, 15.470448], [7.62681, 5.59567, 13.992656]]}}, "notes_on_the_results": {"warnings": ["Whatever its alignment is said to be, the junction has next to no gap, by HSE06's or r²SCAN's edges or at the k-points of the strained stack. Electrons can then cross between the sheets, which the stack's coarse k-mesh counts badly, so the dipole, the barriers and the type of alignment are unreliable."]}, "run_times": ["r²SCAN+rVV10 relaxation of a free sheet in VASP, on 9×9 k-points, 2 runs (3 atoms): 298 to 325 s each on 16 vCPUs (Intel Xeon).", "r²SCAN and HSE06 bands of a free sheet in VASP, on 18×18 k-points (3 atoms): 241 s on 16 vCPUs (Intel Xeon).", "r²SCAN bands of a free sheet with spin–orbit coupling in VASP, on 36×36 k-points (3 atoms): 333 s on 16 vCPUs (AMD EPYC).", "r²SCAN and HSE06 bands of a free sheet in VASP, on 12×12 k-points (3 atoms): 104 s on 16 vCPUs (Intel Xeon).", "r²SCAN bands of a free sheet with spin–orbit coupling in VASP, on 24×24 k-points (3 atoms): 201 s on 16 vCPUs (AMD EPYC).", "r²SCAN+rVV10 search for the stack's spacing in VASP, on 2×2 k-points (75 atoms): 3,237 s on 60 vCPUs (Intel Xeon).", "r²SCAN+rVV10 relaxation of the stack in VASP, on 2×2 k-points (75 atoms): 3,196 s on 60 vCPUs (Intel Xeon).", "r²SCAN+rVV10 energy and dipole of the stack in VASP, on 2×2 k-points (75 atoms): 526 s on 60 vCPUs (AMD EPYC).", "r²SCAN+rVV10 energy and dipole of the stack's lower sheet in VASP, on 2×2 k-points (39 atoms): 254 s on 60 vCPUs (Intel Xeon).", "r²SCAN+rVV10 energy and dipole of the stack's upper sheet in VASP, on 2×2 k-points (36 atoms): 686 s on 60 vCPUs (Intel Xeon)."]}